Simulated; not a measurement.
{"formula": "K2NpSnBr8", "space_group": "P2/m", "property": "orbital make-up of the electronic states", "method": {"name": "r²SCAN+U (U = 1 eV on Np), with Löwdin's projections of the states", "program": "dft", "known_error": "We haven't tested it with a U on an f shell, and without a U another choice of orbitals often changes a share by 10 to 60% of itself, and typically moves a centre by 0.1 eV, or by 0.3 for an early metal's d and 0.7 for a metal's p."}, "notes": ["The DFT code projects the states on free atoms' orbitals, made orthogonal by Löwdin's method, and our own script averages over energy, so counts and shares are approximate.", "A shell's centre is the mean energy of the middle 80% of its filled states, over all its element's atoms, and its marks are the means around their 10% and 90% points. Its count includes its share of the bonds, so a formally empty shell has one too.", "Energies are from the valence-band top, and states are counted down to −12 eV, or −17 for K 3p, Np 6d, Sn 5s, Sn 5p and Br 4p. A shell may have gaps between its marks, so its centre is a mean and needn't be a level. Weight in a distant band can pull a mark far out, and the centre too.", "The U lowers the filled states of the shell that it acts on and raises the empty ones, so these figures depend on its size.", "In reality the 5f states of Np are much changed by spin–orbit coupling and by correlation, which are left out, so their figures are only a rough guide.", "The shares of the highest filled and the lowest empty state are means over any states that are degenerate with them. Those within 0.3 eV can differ, since a flatter band nearby can outweigh that state.", "The rest of the states lies in shells that aren't named, such as most elements' outer s, or in no orbital, as between the atoms. Most metals' empty p shells aren't projected on, so their neighbours' counts and shares take in part of that weight.", "The d shell of Np is wide enough to take in part of the neighbours' states, so its weight in the filled states can be too high.", "These states are calculated without spin–orbit coupling, which would split Br 4p and Sn 5p.", "The remaining notes are on the crystal's structure and ground state.", "The ground state's moments on neptunium are the spins alone, without the orbital moments that spin–orbit coupling brings. The real moments on neptunium, and their order, may be quite different, or they may vanish.", "r²SCAN+U can choose the wrong magnetic order, or give one to a crystal that really has none."], "caution": "The crystal's structure or ground state is in some doubt; see the notes after the results.", "values": {"filled_shells": {"K 3p": {"electrons_per_atom": 6.0, "centre_eV": -12.83, "lower_mark_eV": -13.0, "upper_mark_eV": -12.7}, "Np 6d": {"electrons_per_atom": 2.2, "centre_eV": null, "lower_mark_eV": null, "upper_mark_eV": -2.4}, "Np 5f": {"electrons_per_atom": 3.8, "centre_eV": -2.19, "lower_mark_eV": -2.7, "upper_mark_eV": -1.4}, "Sn 5s": {"electrons_per_atom": 1.9, "centre_eV": -5.02, "lower_mark_eV": -6.8, "upper_mark_eV": -0.2}, "Sn 5p": {"electrons_per_atom": 1.4, "centre_eV": null, "lower_mark_eV": null, "upper_mark_eV": -2.2}, "Br 4p": {"electrons_per_atom": 5.4, "centre_eV": -2.19, "lower_mark_eV": -3.5, "upper_mark_eV": -1.0}}, "shares_within_0.3_eV_of_the_valence_band_top_percent": {"Br 4p": 69, "Sn 5s": 23, "Np 5f": 3, "Np 6d": 2, "the rest": 3}, "shares_within_0.3_eV_of_the_conduction_band_bottom_percent": {"Np 5f": 83, "Br 4p": 15, "the rest": 1}, "shares_of_the_highest_filled_state_percent": {"Br 4p": 67, "Sn 5s": 22, "Np 5f": 10, "the rest": 2}, "shares_of_the_lowest_empty_state_percent": {"Np 5f": 85, "Br 4p": 13, "the rest": 1}, "other_spins_edge_below_the_valence_band_top_eV": 0.02, "other_spins_edge_above_the_conduction_band_bottom_eV": 0.86, "top_and_bottom_have_opposite_spins": false}, "structure": {"cell": {"a": 6.833, "b": 9.016, "c": 7.565, "beta": 91.71}, "sites": [["K", "2i", 0, 0.2539, 0], ["Np", "1g", 0.5, 0, 0.5], ["Sn", "1h", 0.5, 0.5, 0.5], ["Br", "2m", 0.2809, 0, 0.188], ["Br", "2n", 0.2634, 0.5, 0.184], ["Br", "4o", 0.2687, 0.2284, 0.6306]], "relaxed_in": "r²SCAN+U (U = 1 eV on Np)", "starting_structure": "a calculated one from the Alexandria database"}, "ground_state": {"method": "r²SCAN+U", "program": "dft", "energy_above_hull_meV_per_atom": 94, "magnetic_order": "ferromagnetic", "kind_of_order_is_decided_in_this_method": false}, "notes_on_the_results": {"notes": ["Part of Np 6d lies far down, among the s bands, which pull its lower mark down to −14.7 eV, and can pull its centre too, which comes out at −4.75 eV, so neither is given as a value.", "Part of Sn 5p lies far down, among the s bands, which pull its lower mark down to −13.7 eV, and can pull its centre too, which comes out at −4.02 eV, so neither is given as a value.", "The highest energy at which K 3p holds most of the states is −12.65 eV, and the next band begins 6.25 eV above that.", "The remaining notes are on the crystal's structure and ground state.", "The magnetic order is undecided, since the lowest states are too close to rank with confidence.", "The electrons with a U may settle in several states, and this is the lowest that a search found in this cell."]}, "run_times": {"this_property": ["r²SCAN+U single point with density of states (12 atoms, 80 k-points, 384-point k-mesh for the density of states, spin-polarised): 2.5 min on 16 vCPUs (Intel Xeon)."]}}